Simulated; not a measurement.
{"fragment": "SiHCl2", "formula": "SiHCl2", "face": "Mo(321)", "about": "Part of a network of reactions for the thermal atomic layer deposition of Mo on itself. The slab was cut from the crystal at rev-vdW-DF2's lattice (a = 3.149 Å), and is 8.2 Å thick, with its lowest 45% of atoms held. It has narrow (110) terraces, between close-packed steps. In rev-vdW-DF2's tests of this slab with Cl, CO and an adatom, a finer k-mesh than the energies' moved an energy of adsorption by up to 0.02 eV (0.9%), a wider cell (where the site was the same) by 0.010 eV (0.5%), and more held layers by 0.007 eV (0.4%), where the percentages are of those energies' mean size.", "method": "Plane-wave PAW DFT. rev-vdW-DF2 made the structures and vibrations, from starts that learned potentials proposed, and r²SCAN+rVV10, optB88-vdW and RPBE are single points on those structures. optB88-vdW is close kin to rev-vdW-DF2, so their agreement shows little, and RPBE has no dispersion, so it binds large fragments too weakly. A star marks what is adsorbed. Each fragment is alone in its cell on a clean face, where a film that grows is crowded and rough. Energies are electronic, with no zero-point energy unless they say so. The slab is Mo66, with its lowest 30 atoms held, in a cell of 1.11 nm² by 25 Å, with a dipole correction. Its k-mesh is 2×2 shifted for structures and 3×3 for energies, which are extrapolated from a Gaussian smearing of 0.2 eV. Each energy had a search for lower electronic states. rev-vdW-DF2's also tested for a magnet, and the other methods have spin only where it found one. Free molecules and solids were relaxed in rev-vdW-DF2 too, in cells and meshes of their own, and each method has one cutoff for them and the slab. Atoms count as bonded within 1.22 times the sum of their covalent radii plus 0.1 Å, and hollows of different stacking aren't told apart. Wavenumbers are with the slab held still, so by the reduced mass the stretch of a bond to one of its atoms is too low, by up to about half where that atom is much the lighter.", "search": "The learned potential PET-MAD relaxed 112 starts, which were made by docking it at random sites. It then tried 64 changes to the lowest. Another learned potential relaxed 144 more starts. DFT relaxed 2 of the proposed structures.", "known_errors": ["Against 9 binding energies of H, O and small molecules on Ru, Rh and Ir, derived from measurements, the mean absolute error was 0.33 eV (29% of the mean size) in rev-vdW-DF2, 0.49 (43%) in r²SCAN+rVV10, 0.33 (29%) in optB88-vdW and 0.29 (25%) in RPBE. In rev-vdW-DF2, all of them were too strong. RPBE's error is mostly that of NH₃ and two alkanes, which it binds too weakly or not at all. In rev-vdW-DF2, 7 differences between them of over 0.2 eV (0.61 on average) were 25% off, and 100% had the right sign. So rev-vdW-DF2 missed our pass mark (0.2 eV and 25%, with differences under 50% off and 85% right in sign). Trends between faces are barely tested. No measured case had a halogen, a precursor or a large ligand, or was on Mo or a compound.", "A random 75 early fragments were searched again, about three times as hard and from another seed. In rev-vdW-DF2 that found a state over 0.1 eV lower (3% of a mean formation energy) in 6 of them, by at most 0.8 eV. The larger ones among them had had about 50 to 65 starts on PET-MAD, where later ones have 112."], "first_starts_that_became_something_else_on_PET-MAD": {"SiH* + 2 Cl*": 39, "2 Cl* + H* + Si*": 34, "SiHCl* + Cl*": 23, "SiCl* + Cl* + H*": 8}, "formation_energy_eV": {"reaction": "2 HCl(g) + SiH4(g) → SiHCl2* + 2.5 H2(g)", "rev-vdW-DF2": -4.46, "r²SCAN+rVV10": -4.81, "optB88-vdW": -4.35, "RPBE": -3.29, "range": "1.52 eV, 36% of their mean size (0.46 eV without RPBE)", "signs": "agree"}, "in_rev-vdW-DF2": {"bonded": "Cl to 1 Mo (×2); Si to 6 Mo; H to 1 Mo", "bonds_to_the_slab_Å": {"Cl1–Mo(s)": [2.71], "Si2–Mo(s)": [2.45, 2.53, 2.85, 2.87, 3.02, 3.16], "H3–Mo(s)": [1.89], "Cl4–Mo(s)": [2.58]}, "own_bonds_Å": {"Cl1–Si2": 2.25, "Si2–H3": 1.67, "Si2–Cl4": 2.27}, "bader_charge_e": -0.89, "bader_charges_e": {"Cl1": -0.7, "Si2": 1.03, "H3": -0.55, "Cl4": -0.68}, "work_function_eV": {"clean": 4.45, "with_it": 4.57}, "d_band_centre_of_the_bonded_atoms_when_clean_eV": -0.2, "largest_move_of_a_slab_atom_Å": 0.14, "wavenumbers_cm-1": "55 85 92 126 156 193 260 302 381 513 1148 1400", "poses_and_their_eV_above_it_on_the_structures_mesh": [["Cl to 1 Mo (×2); Si to 6 Mo; H to 1 Mo", 0.0], ["Cl to 1 Mo (×2); Si to 4 Mo; H to 1 Mo", 0.42]], "structure_Å": "Cl1 0.00 0.00 1.91; Si2 0.56 -1.83 0.73; H3 2.16 -1.62 1.13; Cl4 0.19 -3.36 2.36; Mo(s) 0.55 0.67 -0.66; Mo(s) -0.41 -1.77 -1.52; Mo(s) 1.61 -3.67 -1.43; Mo(s) 2.58 -1.27 -0.68; Mo(s) -2.43 -2.54 -0.01; Mo(s) -0.33 -4.47 0.09"}, "run_times": ["a search for a fragment's poses with the learned potential PET-MAD (70 atoms): 634 s on 16 vCPUs (Intel Xeon).", "relaxations with a learned potential, and not DFT (70 atoms): 14 s on one shared H100.", "rev-vdW-DF2 relaxation of a slab, 3 runs (66 to 70 atoms): 29 to 256 s each on 16 vCPUs (AMD EPYC, Intel Xeon).", "rev-vdW-DF2 single point on a slab, with a search for lower electronic states, 3 runs (66 to 70 atoms): 16 to 300 s each on 16 vCPUs (AMD EPYC).", "r²SCAN+rVV10 single point on a slab, with a search for lower electronic states, 2 runs (66 to 70 atoms): 117 to 171 s each on 16 vCPUs (AMD EPYC).", "optB88-vdW single point on a slab, with a search for lower electronic states, 2 runs (66 to 70 atoms): 36 to 176 s each on 16 vCPUs (AMD EPYC, Intel Xeon).", "RPBE single point on a slab, with a search for lower electronic states, 2 runs (66 to 70 atoms): 34 to 45 s each on 16 vCPUs (AMD EPYC).", "rev-vdW-DF2 force constants of an adsorbate by finite differences in the DFT code (70 atoms): 424 s on 16 vCPUs (Intel Xeon)."]}